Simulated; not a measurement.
{"formula": "Cs3CeSc2S6", "space_group": "C2/m", "property": "effective masses", "method": {"name": "r²SCAN+rVV10 without spin–orbit coupling or phonons, as the bare bands' conductivity masses, averaged over each edge's carriers at 300 K", "program": "The DFT code and BoltzTraP2 26.3.1", "known_error": "We have no test on magnets or on bands as narrow as its holes', whose masses depend strongly on the functional, and whose real carriers often hop as small polarons."}, "notes": ["A carrier's mass is the harmonic mean over directions.", "The distance to the next band is the least at one k-point, among the states within 0.1 eV of the edge.", "A density-of-states mass is that of one band with both spins which would hold as many carriers.", "The moments are held in their order, which a real crystal may have lost at 300 K. Another order, even of nearly the same energy, can halve or double a heavy mass.", "Values are capped at 50 mₑ. A heavier mass is only rough, and the interpolation's noise can make it far too light.", "Coordinates of k are in the reciprocal axes of the conventional cell.", "The remaining notes are on the crystal's structure and ground state.", "r²SCAN leaves the 4f electron of trivalent Ce at the Fermi level, which can make an insulator a metal. A partly filled 4f shell has several states in r²SCAN, and a calculation can end in one that is up to 0.1 eV per atom above the lowest.", "Beside the open 4f shell of trivalent Ce, Eu or Yb, the gap in r²SCAN+rVV10 usually opens at the 4f levels, and was 4 to 8 times too narrow in our tests on five oxides.", "r²SCAN+rVV10 can choose the wrong magnetic order, or give one to a crystal that really has none."], "caution": "Some of these results are doubtful; see the notes after them.", "structure": {"cell": {"a": 6.912, "b": 11.968, "c": 8.296, "beta": 106.15}, "sites": [["Cs", "2a", 0, 0, 0], ["Cs", "4g", 0, 0.337, 0], ["Ce", "2d", 0, 0.5, 0.5], ["Sc", "4h", 0, 0.1668, 0.5], ["S", "4i", 0.2034, 0, 0.6771], ["S", "8j", 0.2376, 0.3221, 0.6788]], "relaxed_in": "r²SCAN+rVV10", "starting_structure": "a calculated one from the Alexandria database"}, "values": {"electron_mass_mₑ": 0.62, "electron_masses_by_direction_mₑ": {"along b": 0.57, "at 6° from the normal to the bc plane": 0.6, "at 6° from c": 0.71}, "electron_density_of_states_mass_mₑ": 0.89, "effective_density_of_conduction_states_at_300_K_per_cm3": 2.1e+19, "conduction_bottom_at": "zone-boundary point k = (0, 1, 0)", "distance_to_the_next_conduction_band_of_its_spin_eV": 0.36, "distance_to_the_conduction_bottom_of_the_other_spin_eV": 0.04, "hole_mass_mₑ": "over 50", "hole_masses_by_direction_mₑ": {"at 7° from the normal to the bc plane": "over 50", "along b": "over 50", "at 7° from c": "over 50"}, "hole_density_of_states_mass_mₑ": 21, "effective_density_of_valence_states_at_300_K_per_cm3": 2.3e+21, "valence_top_at": "zone-boundary point k = (0, 1, 0)", "distance_to_the_next_valence_band_of_its_spin_eV": 1.96, "distance_to_the_valence_top_of_the_other_spin_eV": 1.93}, "ground_state": {"method": "r²SCAN+rVV10", "program": "dft", "energy_above_hull_meV_per_atom": 22, "magnetic_order": "ferromagnetic", "kind_of_order_is_decided_in_this_method": false}, "notes_on_the_results": {"notes": ["Holes, whose edge lies at the zone-boundary point k = (0, 1, 0): 460 mₑ at 7° from the normal to the bc plane, 480 along b and 860 at 7° from c, with a harmonic mean of 550. Their density-of-states mass, that of one band with both spins which would hold as many carriers as all their valleys do, is 20.6 mₑ. At the edge's own wavevector, the next band of its spin lies 2.29 eV lower. Among the states within 0.1 eV of the edge, that vertical distance falls to about 1.96 eV. The other spin's edge lies about 1.93 eV lower.", "The gap of these bands, 0.29 eV, is well under HSE06's, 2.51, so their edges may be other states than the real ones, or have other shapes.", "The conduction band may be cerium's 4f, which r²SCAN misplaces.", "The remaining notes are on the crystal's structure and ground state.", "The magnetic order is undecided, since the lowest states are too close to rank with confidence."]}, "run_times": {"this_property": ["r²SCAN+rVV10 single point with band energies, 5 runs (12 atoms, 144 k-points, spin-polarised): from 59 s (bands at 55 k-points) to 1.9 min (bands at 320 k-points) on 16 vCPUs (Intel Xeon), summing to 8.0 min.", "BoltzTraP2, band interpolation and Boltzmann transport (12 atoms, 7 bands, 529 irreducible k-points): 5 s on 4 vCPUs (AMD EPYC).", "Together these used 2.1 vCPU-hours."]}}